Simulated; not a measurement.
{"formula": "TaS3", "space_group": "C2/m", "property": "surface energy and work function", "of": {"face": "(2 0 -1)", "terminations": ["2 S, with Ta at 1.57 Å, S at 2.39 Å, S at 2.57 Å, S at 3.41 Å and S at 4.15 Å beneath it as cut", "S, with S at 1.76 Å, Ta at 1.88 Å, S at 2.62 Å, S at 3.26 Å and Ta at 3.97 Å beneath it as cut"]}, "method": {"name": "r²SCAN+rVV10 on a slab", "program": "dft", "known_error": "In our r²SCAN tests, work functions were 0.2 eV too low on average and up to 0.7 (37 faces of 16 crystals), and five elements' mean surface energies within 21% of measurement; compounds' are untested."}, "notes": ["The surface stress is rough: in our test on one face of a metal, it went from 0.8 to 1.9 N/m with the mesh and the thickness.", "Layers, chains or molecules can stay where the learned potential left them, with forces under the limit, so the outer atoms' moves are unsure.", "The cut isn't flat, but goes round some atoms.", "The cut breaks 4.1 Ta–S (2.55 to 2.76 Å) bonds per nm², for the two new faces together.", "The slab's two sides differ, so its energy and stress are their means, and any pair of numbers is in the order of the terminations.", "The slab is bare and stoichiometric. A learned potential (PET-OMat) chose its cut and starting positions, from which r²SCAN+rVV10 relaxed it, with its middle held. A reconstruction may have been missed, and no other thickness was tried.", "The values leave out spin–orbit coupling."], "values": {"mean_surface_energy_J_per_m2": 0.45, "work_function_eV": [4.37, 5.98], "mean_tensile_surface_stress_averaged_over_directions_N_per_m": 0.5, "outer_atoms_move_out_from_slab_middle_A": [{"S": {"least": -0.17, "greatest": -0.04}}, {"S": -0.41}]}, "structure": {"cell": {"a": 20.056, "b": 3.348, "c": 15.172, "beta": 112.26}, "sites": [["Ta", "4i", 0.151, 0, 0.4506], ["Ta", "4i", 0.1512, 0, 0.951], ["Ta", "4i", 0.3276, 0, 0.7883], ["S", "4i", 0.1033, 0, 0.269], ["S", "4i", 0.1029, 0, 0.0849], ["S", "4i", 0.2741, 0, 0.592], ["S", "4i", 0.2689, 0, 0.2599], ["S", "4i", 0.2738, 0, 0.9316], ["S", "4i", 0.3804, 0, 0.1832], ["S", "4i", 0.3795, 0, 0.446], ["S", "4i", 0.4493, 0, 0.1091], ["S", "4i", 0.45, 0, 0.5889]], "relaxed_in": "r²SCAN+rVV10", "starting_structure": "a measured one from the Crystallography Open Database", "slab": {"atoms": 48, "thickness_A": 19.2, "surface_cell": {"a": 3.35, "b": 14.77, "gamma": 83.5}}}, "ground_state": {"method": "r²SCAN+rVV10", "program": "dft", "energy_above_hull_meV_per_atom": 0, "magnetic_order": "none"}, "notes_on_the_results": {"notes": ["Another cut of this face gives 0.43 J/m²."]}, "run_times": {"this_property": ["The learned potential PET-OMat, first guess at the structure, which DFT may not use (24 atoms): 12 s on 4 vCPUs (AMD EPYC).", "The learned potential PET-OMat, screening and relaxations of candidate slabs, 4 runs: from 2.7 min (at most 112 atoms, 1 face) to 5.7 min (at most 112 atoms, 12 faces) on 16 vCPUs, summing to 18 min.", "r²SCAN+rVV10 relaxation in a fixed cell, 4 runs (cell with vacuum): from 27 s (48 atoms, 33 k-points, 5 steps) to 5.0 min (72 atoms, 22 k-points, 9 steps) on 16 vCPUs, summing to 9.5 min.", "r²SCAN+rVV10 single point, 7 runs: from 46 s (24 atoms, 476 k-points) to 3.4 min (72 atoms, 34 k-points, cell with vacuum) on 16 vCPUs (AMD EPYC), summing to 10 min.", "Together these used 10 vCPU-hours.", "These runs were for 4 cuts of its faces together."]}}